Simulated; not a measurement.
{"formula": "PtC10N2H8Cl4", "space_group": "P-1", "property": "effective masses", "method": {"name": "r²SCAN+rVV10 without spin–orbit coupling or phonons, as the bare bands' conductivity masses, averaged over each edge's carriers at 300 K", "program": "The DFT code and BoltzTraP2 26.3.1"}, "notes": ["A carrier's mass is the harmonic mean over directions.", "The distance to the next band is the least at one k-point, among the states within 0.1 eV of the edge.", "A density-of-states mass gives the effective density of states at 300 K, and can lie under the conductivity mass where a band isn't parabolic.", "Spin–orbit coupling on its heavy atoms can change the masses markedly.", "Values are capped at 50 mₑ. A heavier mass is only rough, and the interpolation's noise can make it far too light.", "Coordinates of k are in the reciprocal axes of the conventional cell.", "The remaining notes are on the crystal's structure and ground state.", "In a crystal of molecules, the gap in r²SCAN+rVV10 was typically 35 to 45% narrower than by G₀W₀ in our tests.", "With spin–orbit coupling a gap in r²SCAN+rVV10 is usually too narrow, so it needn't be nearer the real one than the gap without."], "caution": "Some of these results are doubtful; see the notes after them.", "values": {"electron_mass_mₑ": 2.2, "electron_masses_by_direction_mₑ": {"at 15° from c": 1.3, "at 17° from the normal to the bc plane": 2.1, "at 3° from the normal to the ac plane": 7.3}, "electron_density_of_states_mass_mₑ": 2.7, "effective_density_of_conduction_states_at_300_K_per_cm3": 1.1e+20, "conduction_bottom_at": "zone-boundary point k = (0, 0.5, 0.5)", "distance_to_the_next_conduction_band_eV": 0.46, "hole_mass_mₑ": "over 50", "hole_masses_by_direction_mₑ": {"at 3° from b": 24, "at 10° from the normal to the bc plane": "over 50", "at 13° from the normal to the ab plane": "over 50"}, "hole_density_of_states_mass_mₑ": 20, "effective_density_of_valence_states_at_300_K_per_cm3": 2.3e+21, "valence_top_at": "zone-boundary point k = (0, 0.5, 0)", "distance_to_the_next_valence_band_eV": 0.24}, "structure": {"cell": {"a": 5.307, "b": 6.919, "c": 9.324, "alpha": 74.9, "beta": 85.07, "gamma": 83.18}, "sites": [["N", "2i", 0.2635, 0.9063, 0.8579], ["H", "2i", 0.0804, 0.6552, 0.865], ["H", "2i", 0.204, 0.9533, 0.3433], ["H", "2i", 0.3783, 0.5402, 0.6784], ["H", "2i", 0.4752, 0.1454, 0.8396], ["Pt", "1a", 0, 0, 0], ["C", "2i", 0.2391, 0.7386, 0.8147], ["C", "2i", 0.3601, 0.0436, 0.301], ["C", "2i", 0.3912, 0.2129, 0.3483], ["C", "2i", 0.407, 0.6745, 0.7111], ["C", "2i", 0.4619, 0.012, 0.802], ["Cl", "2i", 0.0611, 0.6908, 0.168], ["Cl", "2i", 0.1828, 0.2821, 0.4823]], "relaxed_in": "r²SCAN+rVV10", "starting_structure": "a measured one from the Crystallography Open Database"}, "ground_state": {"method": "r²SCAN+rVV10", "program": "dft", "energy_above_hull_meV_per_atom": 276, "magnetic_order": "none"}, "notes_on_the_results": {"notes": ["The valence band comes within 0.02 eV of its top at the zone-boundary point k = (0, 0.5, 0.5) too.", "Holes, whose edge lies at the zone-boundary point k = (0, 0.5, 0): 24.5 mₑ at 3° from b, 150 at 10° from the normal to the bc plane and 340 at 13° from the normal to the ab plane, with a harmonic mean of 59. Their band comes within 0.02 eV of that edge at the zone-boundary point k = (0, 0.5, 0.5), where the gap counts as direct. Their density-of-states mass, with all bands and valleys, is 20.3 mₑ. At the edge's own wavevector, the next band lies 0.43 eV lower. Among the states within 0.1 eV of the edge, that vertical distance falls to about 0.24 eV."], "on_the_method": {"known_error": "We have no test on crystals of molecules or on bands as narrow as its holes', whose masses depend strongly on the functional, and whose real carriers often hop as small polarons."}}, "run_times": {"this_property": ["r²SCAN+rVV10 single point with band energies, 5 runs (25 atoms, 32 k-points): from 11 s (bands at 85 k-points) to 32 s (bands at 264 k-points) on 16 vCPUs (Intel Xeon), summing to 93 s.", "BoltzTraP2, band interpolation and Boltzmann transport (25 atoms, 5 bands, 610 irreducible k-points): 7 s on 4 vCPUs (AMD EPYC).", "Together these used 25 vCPU-minutes."]}}